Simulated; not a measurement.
{"formula": "Nb2Ni3Si", "space_group": "R-3m", "property": "magnetocrystalline anisotropy and orbital moments", "method": {"name": "r²SCAN with spin–orbit coupling, in the projected form, by second variation, summed by tetrahedra, without the spins' canting", "program": "dft", "known_error": "On 20 ferromagnetic metals in our tests, given their measured structures and orders, it had the measured easy direction for 16 and the anisotropy constant within a factor of two for 10, but another order can reverse its sign. r²SCAN has no unique form for spins that can tilt. On 60 random magnets with small cells, in the DFT code but with smearing, older PAW data and coarser k-meshes, the spin–orbit part in its multicollinear form, which we trust less, differed from the projected form's by a median of 21%, and had the other sign for 6."}, "notes": ["The anisotropy is for 0 K, and includes the dipolar energy. We haven't tested the orbital moments against measurements.", "The remaining notes are on the crystal's structure and ground state.", "r²SCAN can give a metal moments that are too large, or that the real one lacks, and can choose the wrong order."], "caution": "Some of these results are doubtful; see the notes after them.", "structure": {"cell": {"a": 4.833, "c": 11.49}, "sites": [["Nb", "6c", 0, 0, 0.3759], ["Ni", "9d", 0.5, 0, 0.5], ["Si", "3a", 0, 0, 0]], "relaxed_in": "r²SCAN", "starting_structure": "a calculated one from the Alexandria database"}, "values": {"anisotropy_constant_MJ_per_m3": -0.071, "anisotropy_energy_meV_per_magnetic_atom": -0.0068, "easy_plane_at_right_angles_to": "c", "direction_is_clear_of_the_k_point_error": false, "spin_magnetisation_T": 0.42, "orbital_moments_μB": {"spins along c": {"Nb": -0.003, "Ni": 0.034}, "spins along a": {"Nb": -0.004, "Ni": 0.029}}}, "ground_state": {"method": "r²SCAN", "program": "dft", "energy_above_hull_meV_per_atom": 4, "magnetic_order": "ferromagnetic"}, "notes_on_the_results": {"notes": ["Spin–orbit coupling is added to the collinear state by second variation. In r²SCAN the spin moments within atomic spheres are Nb 0.51, Ni 0.55 μB. The magnetic atoms are taken to be those of Nb and Ni.", "The spins come out lying in the plane at right angles to c. Along c they cost 0.0068 meV per magnetic atom more, so K = −0.071 MJ/m³, to within about 0.041 from the k-points and how they are summed. K is too near its error, so which direction is easier isn't settled.", "In meV per magnetic atom, the energy along a less that along c is made of −0.0141 from spin–orbit coupling in second variation with smearing, +0.0079 from removing the smearing and −0.0006 from the dipolar fields between the atoms (without a sample's shape). Half the change in each element's spin–orbit energy is Nb −0.0095, Ni −0.0053, Si +0.0004. That splits what two elements cause together equally between them, and would add up to the first part if second order were exact. The shares leave out what removing the smearing adds, so they are at best a rough guide to which element causes the anisotropy.", "Orbital moments are means over a site's atoms, projected on orthogonalised (Löwdin) atomic orbitals, in second variation, and positive where parallel to the atom's spin.", "The anisotropy field 2|K|/M would be 0.42 T, but no field, magnetic hardness or energy product is given as a value, since K's sign isn't settled.", "The dipolar part is summed over the spin density of the run without spin–orbit coupling. It leaves out each atom's field on itself, taking an atom to be all the points that lie nearest to it.", "In its projected form, r²SCAN sees the spin density only along the direction that is being tested, so a tilt of the spins away from that direction has no exchange field. Symmetry lets the spins cant when they lie along some of these directions. The projected form leaves out the energy of that canting, which can exceed the whole anisotropy, and reverse its sign.", "The finest k-mesh has 4,096 points. The directions' energies are summed on it by tetrahedra, which have no smearing but converge more slowly with the k-mesh. The density, the spin and orbital moments and the elements' shares have a Gaussian smearing of 0.1 eV. The PAW data and the cutoff, of 528 eV, are the defaults of the DFT code."]}, "run_times": {"this_property": ["r²SCAN single point (6 atoms, 8×8×8 k-mesh, spin-polarised): 28 s on 4 vCPUs (Intel Xeon).", "NumPy and SciPy, dipolar sum over the spin density: 5 s on 4 vCPUs (Intel Xeon).", "r²SCAN single point with force-theorem magnetic anisotropy, continued from the converged state (6 atoms, 8×8×8 k-mesh, 16×16×16 k-mesh for the non-self-consistent bands, spin-polarised): 3.7 min on 4 vCPUs (Intel Xeon).", "Together these used 17 vCPU-minutes."]}}